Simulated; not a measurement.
{"formula": "V2O3(SeO4)2", "space_group": "C2/c", "property": "spin–orbit splittings at the band edges", "method": {"name": "r²SCAN with spin–orbit coupling", "program": "dft", "known_error": "In our tests on 11 semiconductors with no atom heavier than tellurium, r²SCAN's split-off energies were typically 5% under the measured ones (in Carrier and Wei, arXiv:cond-mat/0403409), while its gaps are usually too narrow, and its spin splittings have had only one test against measurement (Sakano et al., arXiv:1205.3005)."}, "notes": ["The bands, and so the gap, were made self-consistent with spin–orbit coupling, with no atom moved.", "The crystal has an inversion, which with time reversal keeps every level twofold, so no band's spins are split.", "Coordinates of k are in the reciprocal axes of the conventional cell.", "The remaining notes are on the crystal's structure and ground state.", "In our tests on thirteen oxides of pentavalent V, the gap in r²SCAN was from 13% narrower than the measured one to 30% wider, and more often wider."], "values": {"r²SCAN_gap_without_the_coupling_eV": 2.45, "r²SCAN_gap_with_the_coupling_eV": 2.45, "valence_top_at": "near k = (0.83, 0, −0.5)", "conduction_bottom_at": "zone-boundary point k = (1, 0, 0)", "valence_spin_splitting_meV": 0, "valence_spin_splitting_coefficient_α_eV_Å": 0, "conduction_spin_splitting_meV": 0, "conduction_spin_splitting_coefficient_α_eV_Å": 0}, "structure": {"cell": {"a": 15.398, "b": 5.567, "c": 9.815, "beta": 111.54}, "sites": [["V", "8f", 0.1214, 0.0863, 0.2933], ["Se", "8f", 0.1467, 0.3647, 0.5995], ["O", "4e", 0, 0.1123, 0.25], ["O", "8f", 0.0909, 0.4059, 0.1254], ["O", "8f", 0.0956, 0.1095, 0.6181], ["O", "8f", 0.1474, 0.3634, 0.4306], ["O", "8f", 0.1514, 0.1157, 0.9113], ["O", "8f", 0.2445, 0.151, 0.2805]], "relaxed_in": "r²SCAN", "starting_structure": "a calculated one from the Materials Project"}, "ground_state": {"method": "r²SCAN", "program": "dft", "energy_above_hull_meV_per_atom": 28, "magnetic_order": "none"}, "notes_on_the_results": {"notes": ["Without the coupling, neither edge is a threefold level that lies clear of the other bands, so no split-off energy is given."]}, "run_times": {"this_property": ["r²SCAN+SOC single point with band energies (30 atoms, 30 k-points, with a search for the band edges over many further k-points): 27 s on 16 vCPUs (AMD EPYC)."]}}